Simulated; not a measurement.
{"formula": "BiSbTe3", "space_group": "R3m", "property": "quasiparticle band gap", "method": {"name": "G₀W₀ from r²SCAN, without phonons or spin–orbit coupling", "program": "dft", "known_error": "In our tests on nine simple compounds of Tl, Pb or Bi, G₀W₀ from r²SCAN was 0.7 eV too wide on average without spin–orbit coupling."}, "notes": ["Spin–orbit coupling on Bi, Sb and Te can narrow the gap by tenths of an eV or more where their p or d states form a band edge, above all a degenerate one.", "The DFT code gives the quasiparticle levels, and our own scripts extrapolate them in plane waves and k-points and interpolate them onto a denser mesh of k-points."], "values": {"band_gap_eV": 0.66, "gap_type": "direct", "valence_top_at": "Γ", "conduction_bottom_at": "Γ", "least_direct_gap_eV": 0.66, "numerical_error_eV": 0.05, "quasiparticle_weight_at_valence_top": 0.76, "quasiparticle_weight_at_conduction_bottom": 0.77, "gap_between_the_same_states_in_r²SCAN_eV": 0.51, "gap_between_the_same_states_with_bare_exchange_eV": 3.9, "band_gap_with_spin_orbit_eV": null}, "structure": {"cell": {"a": 4.338, "c": 31.251}, "sites": [["Bi", "3a", 0, 0, 0], ["Sb", "3a", 0, 0, 0.2046], ["Te", "3a", 0, 0, 0.3893], ["Te", "3a", 0, 0, 0.6006], ["Te", "3a", 0, 0, 0.8181]], "relaxed_in": "r²SCAN+rVV10", "starting_structure": "a calculated one from the Materials Project"}, "ground_state": {"method": "r²SCAN+rVV10", "program": "dft", "energy_above_hull_meV_per_atom": 2, "band_gap_eV": 0.49, "band_gap_with_spin_orbit_eV": 0.0, "magnetic_order": "none"}, "notes_on_the_results": {"notes": ["G₀W₀ starts from r²SCAN without rVV10, whose gap on this structure is 0.51 eV.", "On 100 k-points, with the screening and the empty bands cut off at 100 eV, G₀W₀'s gap is an unconverged 0.58 eV. Extrapolating the mesh, from 50 and 100 points, changes that by 0.00 eV. Extrapolating the basis, by runs with harder PAW files and cutoffs of up to 260 eV on a coarser mesh, and by a remainder that is fitted to higher cutoffs in small cells, changes it by +0.08 eV. The numerical error is about ±0.05 eV, mostly from the basis.", "The gap with spin–orbit coupling isn't given as a value. The coupling leaves r²SCAN with little or no gap. Adding its shifts all the same would leave 0.18 eV, which may be far out."]}, "run_times": {"this_property": ["G₀W₀@r²SCAN quasiparticle energies with their ground state, 5 runs (5 atoms): from 9 s (4 k-points, 424 bands, 100 eV screening cutoff) to 40 s (50 k-points, 424 bands, 100 eV screening cutoff) on 4 vCPUs (AMD EPYC), summing to 1.8 min.", "G₀W₀@r²SCAN quasiparticle energies with their ground state (5 atoms, 100 k-points, 424 bands, 100 eV screening cutoff): 31 s on 16 vCPUs (AMD EPYC).", "r²SCAN+rVV10 single point with band energies, 2 runs (5 atoms, 144 k-points): 10 s (bands at 2 k-points) and 14 s (bands at 16 k-points) on 4 vCPUs (AMD EPYC).", "r²SCAN single point, 2 runs (5 atoms): 9 s (64 k-points) and 10 s (338 k-points) on 4 vCPUs.", "r²SCAN single point with band energies, 4 runs (5 atoms, 144 k-points): from 7 s (bands at 2 k-points) to 15 s (bands at 88 k-points) on 4 vCPUs (AMD EPYC), summing to 38 s.", "r²SCAN+SOC single point with band energies (5 atoms, 100 k-points, with a search for the band edges over many further k-points): 24 s on 16 vCPUs (AMD EPYC).", "Together these used 27 vCPU-minutes."]}}